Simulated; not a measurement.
{"formula": "Ca8ZnAl2", "space_group": "C2/m", "property": "Bader charges", "method": {"name": "r²SCAN, with Bader's analysis of the density", "program": "our DFT code", "known_error": "In our tests on over 100 crystals, our DFT code's and VASP's mean charges of an element differed by 0.01 e in the median, and by about 0.3 e at most, in perchlorates, where our DFT code's match a calculation with all the electrons."}, "notes": ["Sites are numbered by element in the order of the structure's list, and are given only where an element's atoms differ by 0.05 e or more.", "A Bader charge is not an oxidation state: in a salt it's usually smaller, and in an alloy it also counts how the atoms share the space.", "Our own script averages the atoms' charges, and gives any maximum of the density on a bond between two like atoms of a non-metal or metalloid to those atoms."], "caution": "Some of these results are doubtful; see the notes after them.", "values": {"mean_charges_e": null}, "structure": {"cell": {"a": 18.866, "b": 5.353, "c": 7.445, "beta": 109.94}, "sites": [["Ca", "4i", 0.0982, 0, 0.4433], ["Ca", "4i", 0.1638, 0, 0.9541], ["Ca", "4i", 0.2967, 0, 0.7012], ["Ca", "4i", 0.4743, 0, 0.2144], ["Zn", "2a", 0, 0, 0], ["Al", "4i", 0.3205, 0, 0.3021]], "relaxed_in": "r²SCAN", "starting_structure": "a calculated one from the Alexandria database"}, "ground_state": {"method": "r²SCAN", "program": "our DFT code", "energy_above_hull_meV_per_atom": 10, "magnetic_order": "ferromagnetic", "kind_of_order_is_decided_in_this_method": false}, "notes_on_the_results": {"notes": ["A run for this analysis departs from the ground state's: a moment differs by 0.15 μB. So one of the two isn't converged, or they are in different states. For that reason its figures, which follow, don't count as the crystal's values.", "Bader charges, in e, as each element's mean: Ca +1.18, Zn −3.19 and Al −3.11.", "Where an element's atoms differ, their charges by site are: Ca1 +1.14, Ca2 +1.22, Ca3 +1.18 and Ca4 +1.17.", "The atoms' regions have mean volumes, in Å³, of: Ca 19.3, Zn 68.0 and Al 65.5.", "The remaining notes are on the crystal's structure and ground state.", "The magnetic order is undecided, since the lowest states are too close to rank with confidence. DFT often gives a metal weak moments that the real one lacks, so this one's may not be real."]}, "run_times": {"this_property": ["Our DFT code, r²SCAN single point with Bader charges, 2 runs (11 atoms, 243 k-points, spin-polarised): 58 to 93 s each on 16 vCPUs (AMD EPYC)."]}}